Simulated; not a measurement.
{"formula": "CsPuBr5", "space_group": "P-1", "property": "magnetic ground state among collinear orders", "method": {"name": "r²SCAN+rVV10", "program": "dft", "known_error": "On compounds of Ce, Yb and the actinides in our tests, it told rightly whether a magnet has a net moment or is an antiferromagnet in 29 of 41, and gave moments to 30 of 43 that have no magnetic order."}, "notes": ["The moments are spins alone, and a site's is that within a sphere whose radius is about 0.4 of its atom's shortest bond.", "A label such as Pu1 counts that element's sites, in the structure's order.", "The values leave out spin–orbit coupling.", "A partly filled 5f shell has several states in r²SCAN, and a calculation can end in one that is up to 0.1 eV per atom above the lowest, with another gap and another ranking of the magnetic orders. An order of the 5f electrons can distort a crystal far more here than it really does: in our tests it strained a cubic one by 3.5%.", "The moments on plutonium are the spins alone, without the orbital moment, which opposes the spin and is usually as large or larger. The real moments on plutonium, and their order, may be quite different, or they may vanish.", "r²SCAN puts the filled 5f levels of plutonium too high and the empty ones too low, so the real gap may be much wider than r²SCAN's, as it was by 1.5 to 2 eV in our tests of three dioxides."], "caution": "Some of these results are doubtful; see the notes after them.", "values": {"magnetic_order": "ferromagnetic", "kind_of_order_is_decided_in_this_method": false, "net_moment_μB_per_formula_unit": 4.0, "magnetisation_T": 0.18, "site_moments_μB": {"Pu1": 4.0, "Pu2": 4.0, "Br1": -0.05, "Br2": -0.05, "Br5": -0.05, "Br4": -0.05}, "with_spin_orbit": null, "without_it_on_the_same_k_points": null, "list_of_orders": [{"order": "parallel spins", "energy_meV_per_magnetic_atom": 0}, {"order": "spins opposed in none of the Pu1–Pu2 pairs at 5.68 Å, all of the Pu1–Pu1 pairs at 6.69 Å and none at 7.82 Å", "energy_meV_per_magnetic_atom": 0.9}, {"order": "spins opposed in none of the Pu1–Pu2 pairs at 5.68 Å, all of the Pu1–Pu1 pairs at 6.69 Å and all at 7.82 Å", "energy_meV_per_magnetic_atom": 1.3}, {"order": "spins opposed in all of the Pu1–Pu2 pairs at 5.68 Å, all of the Pu1–Pu1 pairs at 6.69 Å and none at 7.82 Å", "energy_meV_per_magnetic_atom": 6.1}]}, "structure": {"cell": {"a": 6.689, "b": 7.815, "c": 10.456, "alpha": 78.31, "beta": 79.74, "gamma": 71.55}, "sites": [["Cs", "2i", 0.2498, 0.4978, 0.75], ["Pu", "1a", 0, 0, 0], ["Pu", "1f", 0.5, 0, 0.5], ["Br", "2i", 0.2335, 0.1755, 0.0796], ["Br", "2i", 0.2495, 0.3399, 0.4157], ["Br", "2i", 0.2518, 0.9924, 0.7506], ["Br", "2i", 0.2528, 0.6611, 0.0836], ["Br", "2i", 0.2631, 0.8255, 0.4228]], "relaxed_in": "r²SCAN+rVV10", "starting_structure": "a calculated one from the Alexandria database"}, "ground_state": {"method": "r²SCAN+rVV10", "program": "dft", "energy_above_hull_meV_per_atom": 38}, "notes_on_the_results": {"notes": ["By their coarse meshes of k-points, the list's energies can be several meV off.", "The crystal's relaxation began in space group C2/c with 14 atoms in the primitive cell, and didn't keep that symmetry.", "The magnetic order is undecided, since the lowest states are too close to rank with confidence. One of them has opposed spins and no net moment, and the values are for another. The pairs that Br bridges at over 140° are Pu–Br–Pu at 5.68 Å (178°).", "This is the lowest state found from 26 collinear starts. The list's distances and energies, per Pu, are from rougher runs with fewer k-points, on one structure close to the final one. In the rougher runs, an opposed order at +1.3 meV per Pu has a gap in r²SCAN+rVV10 that is 0.13 eV wider than parallel spins'. The list leaves out further states, from +6.2 up.", "The states in the list of orders may have different fillings of the f orbitals, and much of their differences in energy may not be a coupling of the spins.", "Parallel spins gain 166 meV per Pu by a distortion that changes the crystal's symmetry, to which an opposed order led. Much of that gain may come from another filling of the f orbitals, and not from the atoms' moves."]}}